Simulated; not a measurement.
{"formula": "CaAu4Si", "space_group": "Cmcm", "property": "optical response and colour of a metal", "method": {"name": "r²SCAN", "program": "dft", "known_error": "In our tests on 21 metals, its reflectance near 633 nm missed the measured one by 4 percentage points in the median, but by 19 to 28 in copper, TiN and AuAl₂, and in an earlier test by 38 in VN."}, "notes": ["The spectrum is that of independent particles, without local fields or spin–orbit coupling. The free electrons' damping isn't calculated, but taken as 0.1 eV. The transitions between bands are smeared by 0.1 eV, and their lifetimes, which would smooth peaks and dips, are left out.", "A reflectance is a flat surface's at normal incidence, and the colour is that of its mirror reflection in daylight. They and ε are means over polarisations. The film is free-standing and has that mean ε, and the sunlight is AM1.5G. The sphere is far smaller than the wavelength, and a value for a range is a mean over photon energy.", "r²SCAN puts the filled d bands of Au too high, so any transitions from them begin too low, in a true metal by some tenths of an eV.", "The lowest plasmon is taken as the first energy at which ε₁ rises through zero with an ε₂ under 2, or under 5 if that zero is sharp. The strongest peak of energy loss can lie far higher. Over 8 eV ε₁ often grazes zero, so the plasmon can be many eV wide, and another zero could have counted. Its energy hasn't been tested against measurement."], "values": {"unscreened_plasma_energy_of_free_electrons_eV": 4.71, "least_unscreened_plasma_energy_over_polarisations_eV": 3.54, "polarisation_of_plasmon_and_onset": "along c", "lowest_plasmon_eV": 12.12, "interband_onset_eV": null, "reflectance_percent": {"450 nm": 52, "550 nm": 66, "633 nm": 69, "650 nm": 70}, "permittivity_at_633_nm": {"ε1": -12, "ε2": 15}, "interband_ε2": {"0.5 eV": 85, "0.75 eV": 71, "1 eV": 49, "1.25 eV": 35, "1.5 eV": 26, "2 eV": 14, "3 eV": 7.8, "5 eV": 5.7}, "plasmonic_quality_−ε1/ε2_at_633_nm": 0.83, "colour_CIELAB": {"L*": 85, "a*": -1, "b*": 11, "C*": 12}, "sunlight_absorbed_by_an_opaque_piece_percent": 31, "daylight_through_a_10_nm_film_percent": 32, "width_of_hyperbolic_range_eV": 0.0, "absorption_of_a_small_sphere_in_water_um2_per_um3": {"400 to 700 nm": 25, "700 to 1350 nm": 3.5}, "mean_interband_ε2_from_800_to_2500_nm": 51}, "structure": {"cell": {"a": 4.204, "b": 15.858, "c": 6.881}, "sites": [["Ca", "4c", 0, 0.3867, 0.25], ["Au", "4a", 0, 0, 0], ["Au", "4c", 0, 0.5737, 0.25], ["Au", "8f", 0, 0.1799, 0.0463], ["Si", "4c", 0, 0.7368, 0.25]], "relaxed_in": "r²SCAN", "starting_structure": "a calculated one from the Alexandria database"}, "ground_state": {"method": "r²SCAN", "program": "dft", "energy_above_hull_meV_per_atom": 81, "magnetic_order": "none"}, "notes_on_the_results": {"notes": ["The free electrons' plasma energy is 4.71 eV (5.0 along a, 3.5 along b and 5.4 along c). The plasmon is given for light polarised along c, where the crystal conducts best. That polarisation's ε₁ first rises through zero at 3.89 eV, but with an ε₂ of 5.6 that is too damped to count as a plasmon. The lowest zero that is sharp, or has little loss, is the plasmon at 12.12 eV.", "For light polarised along c, the ε₂ of the transitions between bands is already over 1 at 0.3 eV, the lowest energy that is looked at, so no onset is given. A clear window, in which it stays under 1 just above the plasmon, is looked for only where the plasmon lies under 5 eV.", "The absorption of a small sphere of it in water has no strong, clear peak between 0.5 and 5 eV, but rises to 72 μm² per μm³ by 5 eV. The sphere's plasmon needs ε₁ near −3.5 and a small ε₂.", "From 4.45 eV to 5.29 eV, ε₁ is negative for one polarisation and positive for another, and that is the widest of several such stretches. But to count as hyperbolic it has to be larger in size than ε₂ in both, and no such range is 0.05 eV wide. Within that stretch it comes nearest at 4.68 eV, where ε is −1.3 + 6.1i along a, 0.50 + 5.5i along b and −0.24 + 6.3i along c."]}, "run_times": {"this_property": ["r²SCAN single point with independent-particle optics (12 atoms, 320 k-points, 80-point k-mesh for the optics, 169 bands, k·p interpolation between the k-points): 3.6 min on 4 vCPUs (Intel Xeon)."]}}